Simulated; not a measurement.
{"formula": "Sr4IrAu", "space_group": "P4/mmm", "property": "Bader charges", "method": {"name": "r²SCAN, with Bader's analysis of the density", "program": "our DFT code", "known_error": "In our tests on over 100 crystals, our DFT code's and VASP's mean charges of an element differed by 0.01 e in the median, and by about 0.3 e at most, in perchlorates, where our DFT code's match a calculation with all the electrons."}, "notes": ["A Bader charge is not an oxidation state: in a salt it's usually smaller, and in an alloy it also counts how the atoms share the space.", "Our own script averages the atoms' charges, and gives any maximum of the density on a bond between two like atoms of a non-metal or metalloid to those atoms.", "Electrons between the atoms, as in an electride, count as an atom's unless the density has a maximum there.", "The values leave out spin–orbit coupling."], "structure": {"cell": {"a": 5.219, "c": 7.455}, "sites": [["Sr", "4i", 0, 0.5, 0.2359], ["Ir", "1a", 0, 0, 0], ["Au", "1d", 0.5, 0.5, 0.5]], "relaxed_in": "r²SCAN", "starting_structure": "a calculated one from the Alexandria database"}, "values": {"mean_charges_e": {"Sr": 1.18, "Ir": -2.66, "Au": -2.07}, "mean_basin_volumes_Å3": {"Sr": 24.0, "Ir": 53.4, "Au": 53.6}}, "ground_state": {"method": "r²SCAN", "program": "our DFT code", "energy_above_hull_meV_per_atom": 40, "magnetic_order": "none"}, "notes_on_the_results": {"notes": ["The remaining notes are on the crystal's structure and ground state.", "Spin–orbit coupling takes the ground state's density of states at the Fermi level from 0.14 to 0.04 per eV per atom."]}, "run_times": {"this_property": ["Our DFT code, r²SCAN single point with Bader charges (6 atoms, 490 k-points): 18 s on 4 vCPUs (AMD EPYC)."]}}